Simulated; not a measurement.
{"formula": "PdPt3In2Te6", "space_group": "P-3m1", "property": "relaxed structure and formation energy", "method": {"name": "r²SCAN+rVV10", "program": "our DFT code"}, "notes": ["A learned potential took the relaxation's first steps, and DFT finished it. No distortion of lower symmetry was looked for, except any that an order of spins or orbitals brings, so the crystal may be unstable against one.", "The values with spin–orbit coupling rest on a further run, with no atom moved. All the others leave it out. In our tests on six compounds, our DFT code and VASP differed by 0.01 eV per atom on average in the coupling's effect on the formation energy.", "The hull is built from a list of measured and predicted phases of these elements, in the same method. Most of those were relaxed by a learned potential and then loosely by DFT, which in a few left the potential's cell as it was.", "In our tests the cohesive energies of 22 transition metals missed by 0.4 eV per atom on average, and a compound carries its elements' errors in proportion.", "The states at the Fermi level are averaged over about 0.1 eV.", "Our list of phases has no other structure of this formula, so none was compared."], "structure": {"cell": {"a": 7.971, "c": 5.359}, "sites": [["Pd", "1a", 0, 0, 0], ["Pt", "3e", 0.5, 0, 0], ["In", "2d", "1/3", "2/3", 0.3034], ["Te", "6i", 0.1721, 0.8279, 0.7458]], "relaxed_in": "r²SCAN+rVV10", "before_relaxation": {"source": "a calculated one from the Open Quantum Materials Database", "space_group": "P-3m1", "cell": {"a": 8.085, "c": 5.443}, "sites": [["Pd", "1a", 0, 0, 0], ["Pt", "3e", 0.5, 0, 0], ["In", "2d", "1/3", "2/3", 0.3028], ["Te", "6i", 0.1717, 0.8283, 0.7513]]}}, "values": {"formation_energy_eV_per_atom": -0.473, "energy_above_hull_meV_per_atom": 0, "cohesive_energy_eV_per_atom": 4.07, "band_gap_eV": 0.0, "states_at_fermi_level_per_eV_per_atom": 0.34, "unenhanced_sommerfeld_coefficient_mJ_per_K2_per_mol_of_atoms": 0.81, "density_g_per_cm3": 9.5, "volume_Å3_per_atom": 24.57, "magnetic_order": "none", "formation_energy_with_spin_orbit_eV_per_atom": -0.449, "band_gap_with_spin_orbit_eV": 0.0, "states_at_fermi_level_with_spin_orbit_per_eV_per_atom": 0.34, "dimensions_of_bonding": 3, "is_polar": false, "nearest_neighbours_Å": {"Pt–Te": 2.64, "Pd–Te": 2.74, "Pt–In": 2.82}, "neighbours": {"Pd": "6 Te at 2.74 Å [PdTe₆ octahedron, angles 83 to 97°]", "Pt": "4 Te at 2.64 Å and 2 In at 2.82 Å", "In": "3 Pt at 2.82 Å and 3 Te at 3.25 Å [3 more Te at 3.73 Å]", "Te": "2 Pt at 2.64 Å, 1 Pd at 2.74 Å and 1 In at 3.25 Å"}, "shortest_distances_of_other_pairs_Å": {"Pd–Pt": 3.99, "Pt–Pt": 3.99}, "lowest_mixture_of_other_formulas": [{"formula": "PtTe2", "space_group": "P-3m1", "share_of_atoms": 0.558, "formation_energy_eV_per_atom": -0.427, "structure_is_from": "the Materials Project"}, {"formula": "PtInTe", "space_group": "Pbca", "share_of_atoms": 0.192, "formation_energy_eV_per_atom": -0.541, "structure_is_by_analogy": true}, {"formula": "Pd13In9", "space_group": "P-3m1", "share_of_atoms": 0.141, "formation_energy_eV_per_atom": -0.597, "structure_is_by_analogy": true}, {"formula": "In7Te10", "space_group": "R32", "share_of_atoms": 0.109, "formation_energy_eV_per_atom": -0.424, "structure_is_from": "the Materials Project"}], "energy_above_that_mixture_meV_per_atom": 0}, "notes_on_the_results": {"notes": ["Through its 6 Te, Pd shares edges with 6 Pt, and corners with 6 In. Through its 4 Te, Pt shares edges with 2 Pd and 2 In, and corners with 4 Pt (Pt–Te–Pt 98°). Through its 3 Te, In shares edges with 3 Pt, and corners with 3 Pd.", "The formation energy is relative to fcc Pd (ferromagnetic in r²SCAN+rVV10, unlike the real metal; the moments lower that metal by about 10 meV per Pd atom), fcc Pt, fcc In and trigonal Te.", "No lower state came from starting with parallel or opposed spins."], "on_the_method": {"known_error": "On compounds with a large volume per atom in our tests, it missed measured formation enthalpies by 0.06 eV per atom and volumes by 1.7% on average. Its competing phases and elements may have used any of our builds. Put on one zero, their energies agreed within 0.13 meV per atom in nine of ten, but about one magnetic run in fifty ended in another state."}}, "run_times": {"relaxation_and_ground_state": ["The learned potential PET-MAD, first guess at the structure, which DFT may not use (12 atoms): 13 s on 4 vCPUs (AMD EPYC).", "Our DFT code, r²SCAN+rVV10 single point, 2 runs (12 atoms): 13 s (36 k-points, spin-polarised) and 14 s (144 k-points, light settings) on 4 vCPUs (AMD EPYC).", "Our DFT code, r²SCAN+rVV10 single point, 6 runs (spin-polarised, light settings): from 9 s (12 atoms, 144 k-points) to 39 s (24 atoms, 72 k-points) on 16 vCPUs (AMD EPYC), summing to 2.0 min.", "Our DFT code, r²SCAN+rVV10 relaxation, 2 runs (12 atoms): 16 s (432 k-points, 4 steps) and 18 s (175 k-points, 7 steps) on 16 vCPUs (AMD EPYC).", "Our DFT code, r²SCAN+rVV10 single point with band energies (12 atoms, 180 k-points, bands at 118 k-points): 16 s on 16 vCPUs (AMD EPYC).", "Our DFT code, r²SCAN+rVV10 single point with density of states (12 atoms, 72 k-points, 576-point k-mesh for the density of states): 16 s on 16 vCPUs (AMD EPYC).", "Our DFT code, r²SCAN+rVV10+SOC single point with density of states (12 atoms, 72 k-points, 576-point k-mesh for the density of states): 28 s on 16 vCPUs (AMD EPYC).", "Together these used 59 vCPU-minutes."]}}